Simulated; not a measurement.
{"formula": "Rh2CuSi", "space_group": "Fm-3m", "property": "relaxed structure and formation energy", "method": {"name": "r²SCAN", "program": "dft", "known_error": "On alloys and other crystals with few anions or none in our tests, it missed measured formation enthalpies by 0.05 eV per atom and volumes by 1.5% on average. Its competing phases and elements may have used one too. Put on one zero, their energies agreed within 0.13 meV per atom in nine of ten, but about one magnetic run in fifty ended in another state."}, "notes": ["A learned potential took the relaxation's first steps, and DFT finished it. No distortion of lower symmetry was looked for, except any that an order of spins or orbitals brings, so the crystal may be unstable against one.", "The hull is built from a list of measured and predicted phases of these elements, in the same method. Most of those were relaxed by a learned potential and then loosely by DFT, which in a few left the potential's cell as it was.", "In our tests the cohesive energies of 22 transition metals missed by 0.4 eV per atom on average, and a compound carries its elements' errors in proportion.", "The states at the Fermi level are averaged over about 0.1 eV.", "The formation energy is relative to fcc Rh, fcc Cu and diamond Si.", "Our list of phases has no other structure of this formula, so none was compared.", "The relaxed crystal is itself among the listed phases, one from the Materials Project."], "values": {"formation_energy_eV_per_atom": -0.574, "energy_above_hull_meV_per_atom": 0, "cohesive_energy_eV_per_atom": 5.44, "band_gap_eV": 0.0, "states_at_fermi_level_per_eV_per_atom": 0.34, "unenhanced_sommerfeld_coefficient_mJ_per_K2_per_mol_of_atoms": 0.81, "density_g_per_cm3": 9.92, "volume_Å3_per_atom": 12.44, "magnetic_order": "none", "dimensions_of_bonding": 3, "is_polar": false, "nearest_neighbours_Å": {"Rh–Cu": 2.53, "Rh–Si": 2.53}, "neighbours": {"Rh": "4 Si at 2.53 Å, 4 Cu at 2.53 Å and 6 Rh at 2.92 Å", "Cu": "8 Rh at 2.53 Å and 6 Si at 2.92 Å", "Si": "8 Rh at 2.53 Å and 6 Cu at 2.92 Å"}, "lowest_mixture_of_other_formulas": [{"formula": "Rh2Si", "space_group": "Pnma", "share_of_atoms": 0.75, "formation_energy_eV_per_atom": -0.748, "structure_is_from": "the Materials Project"}, {"formula": "Cu", "share_of_atoms": 0.25}], "energy_above_that_mixture_meV_per_atom": -13}, "structure": {"cell": {"a": 5.839}, "sites": [["Rh", "8c", 0.25, 0.25, 0.25], ["Cu", "4a", 0, 0, 0], ["Si", "4b", 0.5, 0.5, 0.5]], "relaxed_in": "r²SCAN", "before_relaxation": {"source": "a calculated one from the Materials Project", "space_group": "Fm-3m", "cell": {"a": 5.844}, "sites": [["Rh", "8c", 0.25, 0.25, 0.25], ["Cu", "4a", 0, 0, 0], ["Si", "4b", 0.5, 0.5, 0.5]]}}, "notes_on_the_results": {"notes": ["No lower state came from starting with parallel spins."]}, "run_times": {"relaxation_and_ground_state": ["The learned potential PET-MAD, first guess at the structure, which DFT may not use (4 atoms): 11 s on 4 vCPUs (AMD EPYC).", "r²SCAN single point, 4 runs (4 atoms): from 5 s (9×9×9 k-mesh, light settings) to 7 s (9×9×9 k-mesh, spin-polarised, light settings) on 4 vCPUs (AMD EPYC), summing to 23 s.", "r²SCAN relaxation, 2 runs (4 atoms): 7 s (9×9×9 k-mesh, 5 steps) and 12 s (16×16×16 k-mesh, 4 steps) on 4 vCPUs (AMD EPYC).", "r²SCAN single point with band energies (4 atoms, 1,024 k-points, bands at 145 k-points): 7 s on 4 vCPUs (AMD EPYC).", "Together these used 4.0 vCPU-minutes."]}}